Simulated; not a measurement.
{"formula": "Ag2Zn3F8", "space_group": "C2/m", "property": "point defect", "of": {"defect": "Li on Zn's site", "site": ["Zn", "2a", 0, 0, 0]}, "method": {"name": "DD-RSH-CAM supercell at one k-point, with the atoms held where r²SCAN left them after a search in PBEsol, and corrected for its size", "program": "VASP 6.6.1, with our DFT code for the band gap and the permittivities, and pydefect 0.10.1 for the correction", "known_error": "Four deep acceptors' levels were 0.4 to 1.2 eV deeper than measured."}, "notes": ["Charges from +1 to −1 were calculated, in a supercell of 78 atoms whose images lie 10.6 Å apart. There, at one mean-value k-point, away from Γ, VASP relaxed twelve defect structures with PBEsol, and then, with r²SCAN, the best at each charge that the defect held. A relaxation stops, often at its first step in the second functional, once it is predicted to gain under 4 meV more in the first or 8 meV in the second, and that gain is counted. One that runs out of steps may have up to 50 meV left. The size correction (after Kumagai and Oba) uses a static permittivity of 6.9 to 8.3 by axis. Of two sites it is on the one that is lowest at a charge of −1, by 0.15 eV in PBEsol. Its other charges were started only there, and on another site its levels may differ.", "Only the nearest neighbours are listed, so longer bonds may be left out.", "In our tests on seven alkali halides, DD-RSH-CAM's gap was within 0.45 eV of the measured one in five, and 0.8 and 1.3 eV too wide in the two fluorides. So this gap may be too wide, and levels may lie nearer one edge or both than is given.", "The remaining notes are on the crystal's structure and ground state.", "r²SCAN puts Cu's and Ag's filled d levels too high, so such a compound's gap is typically 1 to 2 eV too narrow, and can close."], "caution": "Some of these results are doubtful; see the notes after them.", "values": {"host_band_gap_eV": 7.01, "stable_charges": [0, -1], "further_charges_may_be_stable": true, "transition_levels": [{"charges": "0/-1", "above_valence_band_eV": 2.83, "below_conduction_band_eV": 4.18}]}, "structure": {"cell": {"a": 10.942, "b": 6.244, "c": 5.277, "beta": 92.03}, "sites": [["Ag", "4i", 0.2786, 0, 0.9839], ["Zn", "2a", 0, 0, 0], ["Zn", "4h", 0, 0.2585, 0.5], ["F", "4i", 0.0974, 0, 0.6749], ["F", "4i", 0.3969, 0, 0.3633], ["F", "8j", 0.0988, 0.223, 0.1886]], "relaxed_in": "r²SCAN", "starting_structure": "a calculated one from the Alexandria database"}, "ground_state": {"method": "r²SCAN", "program": "our DFT code", "energy_above_hull_meV_per_atom": 57, "magnetic_order": "none"}, "notes_on_the_results": {"notes": ["VASP then ran DD-RSH-CAM on three of the defect's structures and on the perfect cell, with the atoms held. Those are the states that were stable in r²SCAN or might become so, and the hybrid hasn't tested any other charge. The valence-band top is the perfect cell's highest level, moved by r²SCAN's step from its k-point to the true top, and the gap of 7.0 eV is DD-RSH-CAM's by our DFT code. DD-RSH-CAM's share of exact exchange falls from 100% at short range to 39% at long range, which is the inverse of the crystal's electronic permittivity, and is half way between at 0.3 Å.", "As the Fermi level rises through the gap, the defect's charge goes from 0 to −1. (0/−1) lies 2.83 eV above the valence-band top and 4.18 eV below the conduction-band bottom. No positive state was found to be stable in the gap (but no starting structure put a second hole into the first one's distortion).", "Counting from the valence-band top, the study from r²SCAN's energies, in HSE06's gap of 3.6 eV, has (0/−1) at 2.10 eV. That puts (0/−1) 1.50 eV below HSE06's conduction-band bottom. That study's energy at a charge of 0 isn't plain r²SCAN's, whose self-interaction tends to spread a carrier. The trapped hole's energy is taken from its orbital, as calculated in the same structure without that carrier.", "At a charge of −1, it has 6 F at 1.98 to 2.05 Å, where Zn had 6 F at 2.01 to 2.05 Å. At a charge of 0, with one unpaired electron and 76% of the atoms' spin on one Ag, it has 6 F at 1.93 to 2.13 Å, where Zn had 6 F at 2.01 to 2.05 Å.", "At a charge of 0, DD-RSH-CAM leaves a force of 1.0 eV/Å, net of any in the perfect cell, on an atom, so that state might gain up to some tenths of an eV by relaxing. With self-interaction taken out, the study in r²SCAN traps a hole 2.10 eV from the valence-band top, at a charge of 0. Methods can differ by half an eV or more on such a carrier, even on one structure."]}, "run_times": {"this_property": ["Our DFT code, r²SCAN DFPT permittivity and Born charges with their ground state (13 atoms, 90 k-points, further k-points of its own for the field's response): 21 s on 16 vCPUs (AMD EPYC).", "Our DFT code, RPA@r²SCAN dielectric matrix at one q-point with its ground state (13 atoms, 4 k-points, 752 empty bands, 150 eV screening cutoff): 8 s on 16 vCPUs (AMD EPYC).", "Our DFT code, DD-RSH-CAM single point (13 atoms, 50 k-points): 47 s on 16 vCPUs (Intel Xeon 6975P-C).", "Our DFT code, r²SCAN single point (13 atoms, 50 k-points): 7 s on 4 vCPUs (Intel Xeon).", "Our DFT code, HSE06 single point (13 atoms, 50 k-points): 31 s on 16 vCPUs (AMD EPYC).", "Our DFT code, r²SCAN single point with band energies (13 atoms, 135 k-points, bands at 4 k-points): 11 s on 4 vCPUs (Intel Xeon).", "Our DFT code, r²SCAN DFPT Γ-point phonons, permittivity and Born charges with their ground state (13 atoms, 90 k-points, further k-points of its own for the field's response): 63 s on 16 vCPUs (Intel Xeon).", "pydefect, finite-size charge corrections, 20 runs: 2 to 3 s each on 4 vCPUs, summing to 48 s.", "Its runs, timed or not, include those on the perfect crystal, and the semilocal search for the defect's structures."]}}